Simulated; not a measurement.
{"formula": "Rb6I2BrCl3", "space_group": "C2/m", "property": "relaxed structure and formation energy", "method": {"name": "r²SCAN+rVV10", "program": "dft"}, "notes": ["A learned potential took the relaxation's first steps, and DFT finished it. No distortion of lower symmetry was looked for, except any that an order of spins or orbitals brings, so the crystal may be unstable against one.", "The values with spin–orbit coupling rest on a further run, with no atom moved. All the others leave it out.", "The hull is built from a list of measured and predicted phases of these elements, in the same method. Most of those were relaxed by a learned potential and then loosely by DFT, which in a few left the potential's cell as it was.", "A label such as Rb1 counts that element's sites, in the structure's order.", "The formation energy is relative to bcc Rb, solid I₂, solid Br₂ and Cl₂ molecules.", "Our list of phases has no other structure of this formula, so none was compared.", "The gap of a halide in r²SCAN+rVV10 is typically 25 to 35% too narrow, by our tests.", "With spin–orbit coupling a gap in r²SCAN+rVV10 is usually too narrow, so it needn't be nearer the real one than the gap without."], "values": {"formation_energy_eV_per_atom": -2.025, "energy_above_hull_meV_per_atom": 17, "cohesive_energy_eV_per_atom": 3.13, "band_gap_eV": 4.35, "gap_is_direct": true, "least_direct_gap_eV": 4.35, "density_g_per_cm3": 3.29, "volume_Å3_per_atom": 40.13, "magnetic_order": "none", "formation_energy_with_spin_orbit_eV_per_atom": -2.02, "band_gap_with_spin_orbit_eV": 4.11, "least_direct_gap_with_spin_orbit_eV": 4.11, "dimensions_of_bonding": 3, "is_polar": false, "nearest_neighbours_Å": {"Rb–Cl": 3.28, "Rb–Br": 3.47, "Rb–I": 3.56}, "neighbours": {"Rb1": "3 Cl (1 at 3.28 and 2 at 3.29 Å) and 3 I at 3.58 Å [RbCl₃I₃ octahedron, angles 85 to 95°]", "Rb2": "3 Cl (2 at 3.28 and 1 at 3.37 Å), 1 Br at 3.47 Å and 2 I at 3.57 Å [RbCl₃BrI₂ octahedron, angles 85 to 95°]", "Rb3": "3 Cl (1 at 3.30 and 2 at 3.38 Å), 2 Br at 3.47 Å and 1 I at 3.56 Å [RbCl₃Br₂I octahedron, angles 87 to 93°]", "I": "6 Rb (1 at 3.56, 2 at 3.57 and 3 at 3.58 Å)", "Br": "6 Rb at 3.47 Å", "Cl1": "6 Rb (2 at 3.28 and 4 at 3.38 Å)", "Cl2": "6 Rb at 3.28 to 3.37 Å"}, "lowest_mixture_of_other_formulas": [{"formula": "RbCl", "space_group": "Pm-3m", "share_of_atoms": 0.5, "formation_energy_eV_per_atom": -2.282, "structure_is_from": "the Materials Project"}, {"formula": "RbI", "space_group": "Fm-3m", "share_of_atoms": 0.333, "formation_energy_eV_per_atom": -1.71, "structure_is_from": "the Materials Project"}, {"formula": "RbBr", "space_group": "Pm-3m", "share_of_atoms": 0.167, "formation_energy_eV_per_atom": -1.985, "structure_is_from": "the Materials Project"}], "energy_above_that_mixture_meV_per_atom": 17}, "structure": {"cell": {"a": 21.12, "b": 4.835, "c": 9.699, "beta": 103.49}, "sites": [["Rb", "4i", 0.1592, 0, 0.6016], ["Rb", "4i", 0.1688, 0, 0.0646], ["Rb", "4i", 0.4934, 0, 0.253], ["I", "4i", 0.3333, 0, 0.6663], ["Br", "2a", 0, 0, 0], ["Cl", "2c", 0, 0, 0.5], ["Cl", "4i", 0.3325, 0, 0.1641]], "relaxed_in": "r²SCAN+rVV10", "before_relaxation": {"source": "a calculated one from the Alexandria database", "space_group": "C2/m", "cell": {"a": 21.686, "b": 4.918, "c": 10.005, "beta": 103.66}, "sites": [["Rb", "4i", 0.1594, 0, 0.6001], ["Rb", "4i", 0.1682, 0, 0.0647], ["Rb", "4i", 0.4947, 0, 0.2524], ["I", "4i", 0.333, 0, 0.6672], ["Br", "2a", 0, 0, 0], ["Cl", "2c", 0, 0, 0.5], ["Cl", "4i", 0.3338, 0, 0.1646]]}}, "notes_on_the_results": {"notes": ["The RbCl in the mixture lies 5 meV per atom below its usual form, which is in space group Fm-3m (COD 9009736).", "The RbBr in the mixture lies 3 meV per atom below its usual form, which is in space group Fm-3m (COD 9009737).", "No moments survive from a start with parallel spins.", "The band gap is direct, at Γ."], "on_the_method": {"known_error": "On compounds with a large volume per atom in our tests, it missed measured formation enthalpies by 0.06 eV per atom and volumes by 1.7% on average. Its competing phases and elements may have used any of our builds. Put on one zero, their energies agreed within 0.13 meV per atom in nine of ten, but about one magnetic run in fifty ended in another state."}}, "run_times": {"relaxation_and_ground_state": ["The learned potential PET-MAD, first guess at the structure, which DFT may not use (12 atoms): 14 s on 4 vCPUs (AMD EPYC).", "r²SCAN+rVV10 single point, 2 runs (12 atoms): 8 s (15 k-points) and 24 s (24 k-points, spin-polarised) on 4 vCPUs (Intel Xeon).", "r²SCAN+rVV10 relaxation, 2 runs (12 atoms): 12 s (24 k-points, 6 steps) and 12 s (96 k-points, 2 steps) on 16 vCPUs (Intel Xeon).", "r²SCAN+rVV10 single point with band energies (12 atoms, 24 k-points, bands at 74 k-points): 15 s on 16 vCPUs (Intel Xeon).", "r²SCAN+rVV10 single point with band energies (12 atoms, 24 k-points, bands at 5 k-points): 13 s on 4 vCPUs (Intel Xeon).", "r²SCAN+rVV10+SOC single point with band energies, 2 runs (12 atoms, 15 k-points): 12 s (bands at 10 k-points) and 15 s (with a search for the band edges over many further k-points) on 16 vCPUs (Intel Xeon).", "Together these used 22 vCPU-minutes."]}}